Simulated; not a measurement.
{"property": "XPS core-level shifts at a defect", "host": "α-quartz SiO₂", "formula": "SiO2", "space_group": "P3_221", "defect": "C on a site of Si next to an interstitial Cu", "symbol": "C_Si–Cu_i(+1)", "charge": 1, "series": ["Core-level shifts of C in α-quartz SiO₂", "Core-level shifts of Cu in α-quartz SiO₂", "Core-level shifts of the host's atoms around a guest on a site of Si next to an interstitial Cu in α-quartz SiO₂"], "method": "Every value is calculated by DFT, and not measured, in the plane-wave PAW program VASP 6.6.1. The cell has 144 sites, on a lattice from r²SCAN in our DFT code, with one mean-value k-point, a cutoff of 410 eV, a finer grid for the density than usual and the PAW files C, Cu, O and Si_GW. The start is the lowest state of this charge in an earlier search of many sites, shapes and spins, in r²SCAN and HSE06. Its relaxation is in the meta-GGA r²SCAN, as a closed shell. That state's bonds, charges and core levels are used to choose at most three atoms, within 5.5 Å of the defect. On that structure, r²SCAN, the screened hybrid HSE06 and the GGA PBEsol give each one's binding energy as the difference of two total energies (ΔSCF), without and with a whole core hole. Its electron leaves the cell, the valence electrons relax, and the atoms and the other core electrons are held. The hole has no spin, and there is no spin–orbit coupling. Such an energy holds a constant of the PAW file, so only its shift is given, from a reference in the same supercell. Our own code aligns each cell with the perfect one by its far atoms' core levels, and takes out the potential of a charged defect's images, as Kumagai and Oba's point charges (Phys. Rev. B 89, 195205) in the crystal's calculated static permittivity. Bader charges are from critic2, with the smooth valence density summed in the whole density's basins, so they can differ from all-electron ones. The warm-ups start from neutral atoms' density, which in a charged cell draws a harmless warning from VASP's mixer (BRMIX).", "definitions": "A positive shift is to a higher binding energy. It's that between two peaks of one sample, with one Fermi level, in the limit of few defects. A defect that moves the Fermi level also moves all the peaks together, which isn't counted. A charged defect's own potential is counted, with no screening by free carriers or by a nearby defect of the other sign. The initial-state part is from the Kohn–Sham core level in the ground state, and the screening part is the rest, which is negative where the electrons screen the hole better than at the reference. The final state is the one that an SCF with a closed shell reached, and there are no satellites, widths or intensities. Few atoms lie beside a dilute defect, so a shift doesn't show that its peak could be seen. A small v is a vacancy.", "lab_check": "This method missed its lab check, whose mark was a mean miss of 25%. On 36 shifts of a host's atom with one or two known bonds changed, r²SCAN's mean miss was 0.63 eV, or 56% of the measured shifts' mean size (59% in HSE06 and 52% in PBEsol). Of the 34 that were measured at 0.3 eV or more, it gave 33 the right sign and 1 almost no shift, but it gave the smaller shift of Si–H in silicon the wrong sign. All are lines of O, C, Si, Ge or As, so no metal's line was checked, and none was measured at a lone defect in a bulk crystal. They are of the same bond at a surface, at an interface or in a film, where its strain, screening and charge differ. Our shift was too large in 13 of the 14 where our defect was charged (mostly O–H), and too small in 15 of the 22 where it was neutral. On 6 shifts between two forms of a guest, mostly in heavily doped or implanted samples, r²SCAN's mean miss was 2.55 eV (89%), with every sign right. Most of that miss is from two shifts in SiO₂ between forms of opposite charge, which it made about 2.5 times too large.", "known_error": "In our tests in r²SCAN, a cell about twice as large moved 35 shifts at 16 charged defects by a mean 0.02 eV (1.5% of their mean size) and at most 0.08, and 12 shifts at 6 neutral ones by a mean 0.04 eV (6%) and at most 0.15, at a deep defect in silicon. A cutoff of 600 eV with harder PAW files for the light elements moved 20 shifts by a mean 0.01 eV (0.7%). Like atoms' core levels in the perfect cells differ by up to 0.04 eV, and mostly by under 0.01, so a shift of under 0.1 eV means little. Searching 61 defects again, with three times the random moves, found a lower state at 7 of their 183 stable charges (4%).", "lines": [{"line": "C 1s", "atom": "C1", "which": "the defect's own C", "neighbours_in_r²SCAN": "4 O at 1.36 to 1.45 Å", "Bader_charge_in_r²SCAN_e": 2.3, "against": "the line of C_Si(0) in the same crystal", "shift_eV": {"r²SCAN": 1.03, "HSE06": 1.08, "PBEsol": 1.01}, "agreement_between_methods": "The three methods agree on the sign. They span 0.07 eV, or 7% of their mean size.", "parts_in_r²SCAN_eV": {"initial_state": 1.2, "screening": -0.17}, "alignment_and_images_included_in_r²SCAN_eV": 0.79, "reference_sites_in_r²SCAN": [{"neighbours": "4 O at 1.39 to 1.40 Å", "Bader_charge_e": 2.34}]}, {"line": "Cu 2p", "atom": "Cu2", "which": "the defect's own Cu", "neighbours_in_r²SCAN": "4 O at 2.06 to 2.14 Å and 1 C at 2.66 Å", "Bader_charge_in_r²SCAN_e": 0.73, "against": "the line of Cu_i(+1) in the same crystal", "shift_eV": {"r²SCAN": -0.49, "HSE06": -0.48, "PBEsol": -0.5}, "agreement_between_methods": "The three methods agree on the sign. They span 0.02 eV, or 4% of their mean size.", "parts_in_r²SCAN_eV": {"initial_state": -0.7, "screening": 0.21}, "alignment_and_images_included_in_r²SCAN_eV": -0.07, "reference_sites_in_r²SCAN": [{"neighbours": "2 O at 1.91 to 1.92 Å", "Bader_charge_e": 0.72}]}, {"line": "O 1s", "atom": "O6", "which": "the O whose bonds the defect changes most, or one of several such, which is on or near a site of its own, 1.4 Å from the nearest part of the defect", "neighbours_in_r²SCAN": "1 C at 1.45 Å, 1 Si at 1.68 Å and 1 Cu at 2.06 Å", "Bader_charge_in_r²SCAN_e": -1.36, "against": "the line of O in the perfect crystal", "shift_eV": {"r²SCAN": 1.61, "HSE06": 1.65, "PBEsol": 1.64}, "agreement_between_methods": "The three methods agree on the sign. They span 0.04 eV, or 2% of their mean size.", "parts_in_r²SCAN_eV": {"initial_state": 2.1, "screening": -0.49}, "alignment_and_images_included_in_r²SCAN_eV": 0.74, "reference_sites_in_r²SCAN": [{"neighbours": "2 Si at 1.61 to 1.62 Å", "Bader_charge_e": -1.63}]}], "structure_in_r²SCAN": {"shape": "One C lies on a 4-fold site of Si, with 4 O at 1.36 to 1.45 Å. One Cu lies between the sites, with 4 O at 2.06 to 2.14 Å and 1 C at 2.66 Å. Those two atoms are 2.66 Å apart.", "largest_force_eV_per_Å": 0.02, "triplet_above_the_closed_shell_at_this_structure_and_k_point_eV": 4.28, "nearest_and_most_shifted_atoms": {"columns": "atom, x, y and z (Å from the defect's middle), Bader charge (e), and initial-state shift (eV; C 1s, Cu 2p, O 1s and Si 2p) from its own site in the perfect crystal, or for one of the defect's own atoms from its reference", "rows": ["C1 1.332 -0.013 0.000 +2.30 +1.20", "Cu2 -1.332 0.013 0.000 +0.73 -0.70", "O3 2.100 0.463 -1.012 -1.41 +1.67", "O4 2.074 -0.492 1.031 -1.41 +1.67", "O5 0.417 -1.001 -0.509 -1.36 +2.07", "O6 0.413 0.988 0.493 -1.36 +2.10", "O7 -3.018 -0.675 1.066 -1.61 +1.69", "O8 -3.046 0.661 -1.110 -1.61 +1.66", "Si9 -4.075 -0.015 -0.015 +3.25 +1.26", "Si10 2.498 -1.946 1.700 +3.26 +1.09", "Si11 2.518 1.905 -1.708 +3.26 +1.06", "Si12 -2.482 2.030 -1.834 +3.26 +0.93", "Si13 0.200 -2.134 -1.727 +3.26 +1.23", "Si14 0.199 2.127 1.710 +3.25 +1.26", "O15 -1.031 1.683 -2.436 -1.63 +0.83", "Si16 -2.489 -2.061 1.785 +3.25 +0.94"]}, "references": {"C_Si(0)": "One C lies on a 4-fold site of Si, with 4 O at 1.39 to 1.40 Å.", "Cu_i(+1)": "One Cu lies between the sites, with 2 O at 1.91 to 1.92 Å."}, "primitive_cell_Å": ["4.9192 0.0000 0.0000", "-2.4596 4.2602 0.0000", "0.0000 0.0000 5.4160"], "supercell_matrix": [[-2, 1, 0], [-2, -3, 0], [2, 1, 2]], "nearest_image_Å": 13}, "run_times": ["r²SCAN relaxation in VASP, with core levels and a triplet's single point, 3 runs (144 to 145 atoms): 830 to 1,359 s each on 16 vCPUs (AMD EPYC, Intel Xeon).", "r²SCAN relaxation of the perfect cell in VASP, with core levels (144 atoms): 308 s on 16 vCPUs (AMD EPYC).", "r²SCAN single point in VASP, and its Bader charges in critic2, 4 runs (144 to 145 atoms): 322 to 500 s each on 16 vCPUs (AMD EPYC).", "r²SCAN single points without a core hole and with each, in VASP, from a semilocal warm-up, 4 runs (144 to 145 atoms): 487 to 946 s each on 16 vCPUs (AMD EPYC, Intel Xeon).", "HSE06 single point without a core hole, in VASP, from a semilocal warm-up, 4 runs (144 to 145 atoms): 655 to 994 s each on 16 vCPUs (AMD EPYC, Intel Xeon).", "HSE06 single point with a core hole, in VASP, from a semilocal warm-up, 6 runs (144 to 145 atoms): 522 to 1,013 s each on 16 vCPUs (AMD EPYC).", "PBEsol single points without a core hole and with each, in VASP, from a semilocal warm-up, 4 runs (144 to 145 atoms): 141 to 517 s each on 16 vCPUs (AMD EPYC).", "PBEsol single point without a core hole, in VASP, from a semilocal warm-up (144 atoms): 79 s on 16 vCPUs (Intel Xeon)."]}